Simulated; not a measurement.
{"formula": "C13H11CuN3O5S", "space_group": "P1", "property": "band gap and magnetic moments under pressure", "method": {"name": "r²SCAN+rVV10, from cells of slightly less and more volume with the shape and atoms relaxed, at 0 K", "program": "dft", "known_error": "In our tests of r²SCAN on nine mostly stiff crystals without moments, the gap's dE/d ln V was on average 1.0 eV from the measured one and its dE/dP 7 meV per GPa, though a soft crystal's error per GPa can be many times that, and those tests say nothing of a magnet's slopes."}, "notes": ["Its molecules, chains or layers are only weakly bound to one another, so the modulus, and any slope per GPa, is rough.", "The remaining notes are on the crystal's structure and ground state.", "Without a U, the gap in r²SCAN+rVV10 of a compound with moments on an open d shell can be several times too narrow.", "r²SCAN+rVV10 can choose the wrong magnetic order, or give one to a crystal that really has none."], "caution": "Some of these results are doubtful; see the notes after them.", "values": {"gap_slope_with_pressure_meV_per_GPa": -17.8, "gap_slope_with_log_volume_eV": 0.22, "least_direct_gap_slope_with_log_volume_eV": 0.16, "log_moment_slope_with_log_volume": null, "hydrostatic_bulk_modulus_GPa": 12.1}, "structure": {"cell": {"a": 7.573, "b": 9.22, "c": 10.814, "alpha": 106.62, "beta": 101.2, "gamma": 90.55}, "sites": [["Cu", "1a", -0.0007, 0.0004, -0.0023], ["Cu", "1a", 0.456, 0.3597, 0.8378], ["C", "1a", 0.0154, 0.3615, 0.3505], ["C", "1a", 0.0445, 0.2249, 0.2638], ["C", "1a", 0.1391, 0.5376, 0.9854], ["C", "1a", 0.2316, 0.9224, 0.659], ["C", "1a", 0.2371, 0.8877, 0.5265], ["C", "1a", 0.3049, 0.0628, 0.7422], ["C", "1a", 0.3125, 0.1046, 0.8868], ["C", "1a", 0.3144, 0.9948, 0.4813], ["C", "1a", 0.3833, 0.1336, 0.5705], ["C", "1a", 0.4065, 0.4478, 0.1585], ["C", "1a", 0.4198, 0.2946, 0.0894], ["C", "1a", 0.4484, 0.4993, 0.2958], ["C", "1a", 0.4803, 0.1968, 0.1649], ["C", "1a", 0.5064, 0.4003, 0.3684], ["C", "1a", 0.5235, 0.2495, 0.3013], ["C", "1a", 0.5976, 0.8183, 0.8484], ["C", "1a", 0.7545, 0.8404, 0.5394], ["C", "1a", 0.778, 0.9339, 0.4628], ["C", "1a", 0.7816, 0.8986, 0.6761], ["C", "1a", 0.8284, 0.2491, 0.9386], ["C", "1a", 0.8341, 0.086, 0.5259], ["C", "1a", 0.8331, 0.0534, 0.7409], ["C", "1a", 0.8558, 0.4326, 0.1651], ["C", "1a", 0.86, 0.1455, 0.6617], ["C", "1a", 0.8898, 0.2934, 0.0849], ["C", "1a", 0.9208, 0.4672, 0.3], ["O", "1a", 0.0339, 0.7601, 0.2436], ["O", "1a", 0.1115, 0.8981, 0.1283], ["O", "1a", 0.1884, 0.4622, 0.6874], ["O", "1a", 0.2556, 0.0097, 0.9342], ["O", "1a", 0.3207, 0.5934, 0.5889], ["O", "1a", 0.4822, 0.5576, 0.9731], ["O", "1a", 0.4816, 0.4713, 0.7095], ["O", "1a", 0.7495, 0.341, 0.8859], ["O", "1a", 0.8296, 0.8746, 0.1429], ["O", "1a", 0.9484, 0.797, 0.8691], ["N", "1a", 0.3254, 0.5104, 0.6608], ["N", "1a", 0.3786, 0.1661, 0.6982], ["N", "1a", 0.3845, 0.2463, 0.9521], ["N", "1a", 0.8668, 0.1075, 0.8781], ["N", "1a", 0.9836, 0.1924, 0.1339], ["N", "1a", 0.9875, 0.8426, 0.1728], ["H", "1a", 0.0669, 0.3851, 0.4555], ["H", "1a", 0.0514, 0.5534, 0.0561], ["H", "1a", 0.1084, 0.6151, 0.9259], ["H", "1a", 0.1195, 0.1391, 0.2973], ["H", "1a", 0.1299, 0.4204, 0.9239], ["H", "1a", 0.1741, 0.8433, 0.7], ["H", "1a", 0.1826, 0.7787, 0.4592], ["H", "1a", 0.3218, 0.9703, 0.3783], ["H", "1a", 0.4453, 0.2216, 0.5415], ["H", "1a", 0.4358, 0.618, 0.3451], ["H", "1a", 0.4946, 0.0791, 0.1154], ["H", "1a", 0.4724, 0.7971, 0.775], ["H", "1a", 0.5398, 0.4414, 0.4751], ["H", "1a", 0.5729, 0.1707, 0.3555], ["H", "1a", 0.5972, 0.7459, 0.9123], ["H", "1a", 0.6218, 0.9375, 0.905], ["H", "1a", 0.7166, 0.7202, 0.4947], ["H", "1a", 0.7587, 0.8884, 0.3565], ["H", "1a", 0.7814, 0.5107, 0.1202], ["H", "1a", 0.8605, 0.1599, 0.4686], ["H", "1a", 0.9035, 0.2641, 0.7081], ["H", "1a", 0.8997, 0.5764, 0.3647], ["S", "1a", 0.3641, 0.5901, 0.0771], ["S", "1a", 0.7754, 0.7615, 0.7622]], "relaxed_in": "r²SCAN+rVV10", "starting_structure": "a measured one from the Crystallography Open Database"}, "ground_state": {"method": "r²SCAN+rVV10", "program": "dft", "energy_above_hull_meV_per_atom": 383, "band_gap_eV": 1.7, "magnetic_order": "ferrimagnetic", "kind_of_order_is_decided_in_this_method": false}, "notes_on_the_results": {"notes": ["With 2% less and more volume (steps of 0.02 in ln V), and the shape and atoms relaxed, in the same magnetic order, the pressure changes by +0.26 and −0.22 GPa, which is a bulk modulus of 12.1 GPa. Each 1% of volume changes a by 0.57%, b by 0.20% and c by 0.17%, and the angles too.", "The r²SCAN+rVV10 gap changes by −5 meV when squeezed and by +4 meV when stretched, so dE/d ln V is 0.22 eV and dE/dP is −17.8 meV per GPa.", "The least direct gap changes by −4 meV when squeezed and by +3 meV when stretched, so its dE/d ln V is 0.16 eV and its dE/dP is −13.7 meV per GPa.", "The moments are too weak for a slope, at 0.036 μB per atom. From the squeezed cell to the stretched one, the integral of the spin density's size is 0.036, 0.036 and 0.036 μB per atom.", "A slope of under 1 eV in the volume is within the method's error, so even its sign is unsure.", "The remaining notes are on the crystal's structure and ground state.", "The magnetic order is undecided, since the lowest states are too close to rank with confidence. Its opposed Cu moments are equal, as in an antiferromagnet, and it counts as ferrimagnetic only because no symmetry relates their sites."]}, "run_times": {"this_property": ["r²SCAN+rVV10 relaxation in a fixed cell, 11 runs (68 atoms, 60 k-points, spin-polarised): from 4.6 min (5 steps) to 21 min (8 steps) on 16 vCPUs (Intel Xeon), summing to 1.8 h.", "r²SCAN+rVV10 single point with band energies, 3 runs (68 atoms, 60 k-points, spin-polarised): from 3.1 min to 3.4 min (both of those: bands at 54 k-points) on 16 vCPUs (Intel Xeon), summing to 9.7 min.", "Together these used 31 vCPU-hours."]}}